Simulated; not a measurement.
{"formula": "Rh2TiSn", "space_group": "I4/mmm", "property": "relaxed structure and ground state", "method": {"name": "RPBE", "program": "dft", "in_general": "The crystal is relaxed with density functional theory in a plane-wave PAW code, using RPBE, a GGA functional, with spin. DFT starts from a learned potential's guess (PET-MAD or PET-OMat) where that lies near the starting structure, and from the starting structure too where the guess goes far. A few collinear magnetic orders are tried wherever a moment survives, and the relaxation keeps the starting symmetry unless such an order lowers it. All this is at 0 K, for perfectly ordered crystals, without zero-point energy, spin–orbit coupling, a Hubbard U or long-range dispersion forces."}, "structure": {"cell": {"a": 4.179, "c": 7.415}, "sites": [["Rh", "4d", 0, 0.5, 0.25], ["Ti", "2a", 0, 0, 0], ["Sn", "2b", 0, 0, 0.5]], "relaxed_in": "RPBE", "starting_structure": "a calculated one from the Open Quantum Materials Database", "before_relaxation": {"space_group": "I4/mmm", "cell": {"a": 4.146, "c": 7.364}, "sites": [["Rh", "4d", 0, 0.5, 0.25], ["Ti", "2a", 0, 0, 0], ["Sn", "2b", 0, 0, 0.5]]}}, "values": {"volume_Å3_per_atom": 16.19, "density_g_per_cm3": 9.55, "formation_energy_eV_per_atom": -0.696, "band_gap_eV": 0.0, "magnetic_order": "none"}, "notes_on_the_results": {"notes": ["Relaxed Rh₂TiSn: space group I4/mmm, 4 atoms in the primitive cell, 16.19 Å³ per atom, 9.55 g/cm³", "Neighbours: Rh has 4 Ti at 2.79 Å, 4 Sn at 2.79 Å and 4 Rh at 2.96 Å [cuboctahedron]. Ti has 8 Rh at 2.79 Å and 4 Sn at 2.96 Å [cuboctahedron]. Sn has 8 Rh at 2.79 Å and 4 Ti at 2.96 Å [cuboctahedron].", "Formation energy: −0.696 eV per atom, from fcc Rh (space group Fm-3m), hcp Ti (space group P6_3/mmc) and grey Sn (space group Fd-3m).", "Magnetism: no moments. No lower state came from starting with parallel or opposed spins.", "Band gap (RPBE): none, so it is a metal. The density of states at the Fermi level, averaged over about 0.1 eV, is 0.54 per eV per atom."]}, "run_times": {"this_calculation": ["The learned potential PET-MAD, first guess at the structure, which DFT may not use (4 atoms): 10 s on 4 vCPUs (Intel Xeon).", "RPBE single point, 8 runs: from 5 s (4 atoms, 600 k-points, light settings) to 14 s (8 atoms, 300 k-points, spin-polarised, light settings) on 4 vCPUs (Intel Xeon), summing to 63 s.", "RPBE relaxation, 2 runs (4 atoms): 8 s (600 k-points, 5 steps) and 18 s (3,456 k-points, 4 steps) on 4 vCPUs (Intel Xeon).", "RPBE single point with band energies (4 atoms, 800 k-points, bands at 301 k-points): 7 s on 4 vCPUs (Intel Xeon).", "Together these used 7.1 vCPU-minutes."]}}